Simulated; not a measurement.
{"formula": "Cu6MgO8", "space_group": "Fm-3m", "property": "surface energy and work function", "of": {"face": "(3 3 1)", "terminations": ["2 O, with Cu3MgO2 at 0.30 Å beneath it as cut", "O, with 3 Cu at 0.44 Å beneath it as cut"]}, "method": {"name": "r²SCAN on a slab", "program": "dft", "known_error": "In our r²SCAN tests on four faces of Fe and Ni, work functions were 0.25 to 1.0 eV too low, and Fe's mean surface energy matched measurement; other magnets' are untested."}, "notes": ["The slab was started in the crystal's magnetic order, and no other was tried at the face.", "The surface stress is rough: in our test on one face of a metal, it went from 0.8 to 1.9 N/m with the mesh and the thickness.", "The moments are sizes, for each element's outermost atoms, however deep those lie. Each is within a sphere whose radius is about 0.4 of its atom's shortest bond, so a change in that bond at the face changes the value by that alone.", "The cut breaks 10.3 Cu–O (1.87 Å) and 3.4 Mg–O (2.21 Å) bonds per nm², for the two new faces together.", "The slab's two sides differ, so its energy and stress are their means, and any pair of numbers is in the order of the terminations.", "The slab is bare and stoichiometric. A learned potential (PET-OMat) chose its cut and starting positions, from which r²SCAN relaxed it, with its middle held. A reconstruction may have been missed, and no other thickness was tried.", "The remaining notes are on the crystal's structure and ground state.", "Without a U, r²SCAN can turn an insulating oxide or halide with moments into a metal.", "r²SCAN can give a metal moments that are too large, or that the real one lacks, and can choose the wrong order."], "caution": "Some of these results are doubtful; see the notes after them.", "structure": {"cell": {"a": 9}, "sites": [["Cu", "24d", 0, 0.25, 0.25], ["Mg", "4a", 0, 0, 0], ["O", "32f", 0.1411, 0.1411, 0.1411]], "relaxed_in": "r²SCAN", "starting_structure": "a calculated one, made by putting other elements into a structure from the Materials Project or the Crystallography Open Database and relaxing it with the learned potential PET-OMat", "slab": {"atoms": 75, "thickness_A": 10.4, "surface_cell": {"a": 6.33, "b": 14.22, "gamma": 77.1}}}, "values": {"mean_surface_energy_J_per_m2": 1.01, "work_function_eV": [5.98, 5.45], "mean_tensile_surface_stress_averaged_over_directions_N_per_m": 1.0, "outer_atoms_move_out_from_slab_middle_A": [{"O": -0.2}, {"O": -0.13}], "moment_within_spheres_of_topmost_atoms_μB": [{"Cu": {"least": 0.02, "greatest": 0.54}}, {"Cu": {"least": 0.08, "greatest": 0.47}}], "their_moment_within_spheres_in_the_crystal_μB": [{"Cu": 0.39}, {"Cu": 0.36}]}, "ground_state": {"method": "r²SCAN", "program": "dft", "energy_above_hull_meV_per_atom": 16, "magnetic_order": "ferrimagnetic", "kind_of_order_is_decided_in_this_method": false}, "notes_on_the_results": {"notes": ["Relaxing moves O atoms by up to 1.0 Å, so the values are of a face that has rearranged, and may no longer end as it was cut.", "Another cut of this face, which the learned potential puts about as low or lower, wasn't calculated to the end or failed a check.", "The remaining notes are on the crystal's structure and ground state.", "The magnetic order is undecided, since the lowest states are too close to rank with confidence.", "In its magnetic order, a distortion strains the crystal by up to 0.7% and shifts atoms by up to 0.03 Å, which is averaged out in the structure that is given."]}, "run_times": {"this_property": ["The learned potential PET-OMat, first guess at the structure, which DFT may not use (15 atoms): 10 s on 4 vCPUs (AMD EPYC).", "The learned potential PET-OMat, screening and relaxations of candidate slabs, 3 runs (at most 96 atoms): from 66 s (1 face) to 2.9 min (8 faces) on 16 vCPUs, summing to 5.2 min.", "r²SCAN relaxation in a fixed cell (30 atoms, 36 k-points, spin-polarised, cell with vacuum, 5 steps): 6 s on one H100 GPU.", "r²SCAN relaxation in a fixed cell, 3 runs (spin-polarised, cell with vacuum): from 3.6 min (60 atoms, 30 k-points, 6 steps) to 17 min (75 atoms, 18 k-points, 10 steps) on 16 vCPUs (AMD EPYC), summing to 28 min.", "r²SCAN single point, 4 runs (spin-polarised): from 3.4 min (15 atoms, 1,053 k-points) to 4.7 min (15 atoms, 1,152 k-points) on 4 vCPUs, summing to 16 min.", "r²SCAN single point, 3 runs (spin-polarised, cell with vacuum): from 3.3 min (60 atoms, 63 k-points) to 7.7 min (75 atoms, 36 k-points) on 16 vCPUs (AMD EPYC), summing to 18 min.", "Together these used 15 vCPU-hours and 6 s of an H100.", "These runs were for 4 cuts of its faces together."]}}